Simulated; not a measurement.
{"formula": "MgZrPt2Sb2", "space_group": "I-42d", "property": "Seebeck coefficient against doping and temperature", "of": {"carriers": "holes"}, "method": {"name": "Boltzmann equation at a constant relaxation time, on HSE06's bands with spin–orbit coupling, as our own script fitted them to its levels and r²SCAN's", "program": "The DFT code and BoltzTraP2 26.3.1", "known_error": "In our tests on 16 doped crystals with gaps under 1 eV in r²SCAN, it missed 66 measured coefficients by 20 μV/K in the median, and nine in ten by under 70."}, "notes": ["BoltzTraP2 interpolated the bands from 116 k-points that symmetry leaves distinct, and misses further points near the edges by about 1 meV.", "In an intermetallic compound of a transition metal, HSE06 can make the gap far too wide.", "Each mass is that of one parabolic band with as many holes and the same conductivity or Seebeck coefficient. Those are of the holes alone, and count the undoped crystal's own among them.", "The values without an axis are for grains of all orientations side by side.", "While one sign of carrier conducts, the coefficient depends on how the relaxation time changes with energy, and not on its length. The second set of values has scattering in proportion to the density of states, which in doped crystals missed measurements by more, nearly always falling short, and sometimes had the wrong sign.", "Doping only moves the Fermi level in the static crystal's bands, which is crude at 10²¹ per cm³. Phonon drag and polarons are left out, and whether the crystal can be so doped or so heated isn't calculated.", "The remaining notes are on the crystal's structure and ground state.", "The ground state's two gaps alone don't show whether spin–orbit coupling has inverted the bands.", "With spin–orbit coupling a gap in r²SCAN is usually too narrow, unless the bands are inverted, so it needn't be nearer the real one than the gap without."], "caution": "Some of these results are doubtful; see the notes after them.", "structure": {"cell": {"a": 6.346, "c": 12.727}, "sites": [["Mg", "4a", 0, 0, 0], ["Zr", "4b", 0, 0, 0.5], ["Pt", "8d", 0.2608, 0.25, 0.125], ["Sb", "8c", 0, 0, 0.245]], "relaxed_in": "r²SCAN", "starting_structure": "a calculated one from the Open Quantum Materials Database"}, "values": {"net_doping_per_cm3": [1e+18, 1e+19, 1e+20, 1e+21], "seebeck_coefficient_microvolt_per_K": {"300 K": [314, 152, 75, null], "600 K": [437, 273, 140, null], "900 K": [204, 338, 193, 78]}, "seebeck_coefficient_with_scattering_by_density_of_states_microvolt_per_K": {"300 K": [234, 69, 21, null], "600 K": [319, 160, 52, null], "900 K": [86, 210, 89, 20]}, "seebeck_coefficient_by_axis_microvolt_per_K": {"a": {"300 K": [335, 173, 82, null], "600 K": [459, 295, 148, null], "900 K": [196, 351, 199, 76]}, "c": {"300 K": [297, 132, 64, null], "600 K": [411, 246, 127, null], "900 K": [217, 319, 183, 81]}}, "conductivity_over_relaxation_time_1e18_per_ohm_m_s": {"300 K": [0.11, 0.9, 6.3, null], "600 K": [0.081, 0.75, 6.2, null], "900 K": [0.2, 0.68, 5.9, 45]}, "conductivity_over_relaxation_time_by_axis_1e18_per_ohm_m_s": {"a": {"300 K": [0.07, 0.66, 6.0, null], "600 K": [0.065, 0.62, 5.8, null], "900 K": [0.18, 0.61, 5.6, 44]}, "c": {"300 K": [0.18, 1.4, 7.0, null], "600 K": [0.11, 1.0, 6.8, null], "900 K": [0.24, 0.82, 6.5, 49]}}, "undoped_seebeck_coefficient_microvolt_per_K": {"300 K": -35, "600 K": 43, "900 K": 97}, "undoped_seebeck_coefficient_with_scattering_by_density_of_states_microvolt_per_K": {"300 K": -174, "600 K": -69, "900 K": 7}, "undoped_seebeck_coefficient_by_axis_microvolt_per_K": {"a": {"300 K": -140, "600 K": 27, "900 K": 80}, "c": {"300 K": 69, "600 K": 62, "900 K": 122}}, "undoped_conductivity_over_relaxation_time_1e18_per_ohm_m_s": {"300 K": 8.9e-05, "600 K": 0.021, "900 K": 0.18}, "undoped_conductivity_over_relaxation_time_by_axis_1e18_per_ohm_m_s": {"a": {"300 K": 6.7e-05, "600 K": 0.017, "900 K": 0.17}, "c": {"300 K": 0.00014, "600 K": 0.028, "900 K": 0.22}}, "undoped_carriers_of_each_sign_per_cm3": {"300 K": 380000000000000.0, "600 K": 1.4e+17, "900 K": 1.6e+18}, "fermi_level_below_the_valence_band_top_eV": {"300 K": [-0.03, 0.05, 0.19, null], "600 K": [-0.13, 0.0, 0.17, null], "900 K": [-0.21, -0.08, 0.13, 0.49]}, "conductivity_mass_in_electron_masses": {"300 K": [0.27, 0.31, 0.45, null], "600 K": [0.36, 0.38, 0.46, null], "900 K": [0.43, 0.43, 0.48, 0.62]}, "seebeck_mass_in_electron_masses": {"300 K": [0.24, 0.29, 0.56, null], "600 K": [0.38, 0.41, 0.6, null], "900 K": [0.52, 0.53, 0.65, 0.9]}, "highest_power_factor_over_relaxation_time_1e10_W_per_m_K2_s": {"300 K": 4.3, "600 K": 14, "900 K": 28}, "doping_at_that_power_factor_per_cm3": {"300 K": 2e+20, "600 K": 3e+20, "900 K": 5e+20}, "seebeck_coefficient_at_that_power_factor_microvolt_per_K": {"300 K": 56, "600 K": 91, "900 K": 106}, "with_a_coefficient_of_at_least_100_microvolt_per_K": {"highest_power_factor_over_relaxation_time_1e10_W_per_m_K2_s": {"300 K": 2.7, "600 K": 14}, "doping_at_that_power_factor_per_cm3": {"300 K": 4e+19, "600 K": 3e+20}, "seebeck_coefficient_at_that_power_factor_microvolt_per_K": {"300 K": 100, "600 K": 100}}, "gap_of_these_bands_eV": 0.46}, "ground_state": {"method": "r²SCAN", "program": "dft", "energy_above_hull_meV_per_atom": 0, "magnetic_order": "none"}, "notes_on_the_results": {"notes": ["The bands are r²SCAN's, corrected by a fit to HSE06's own levels at 35 k-points. Near the edges the fit misses a point that is left out of it by about 4 meV, on average.", "The bands have a gap of 0.46 eV, against a gap of 0.23 eV in r²SCAN with spin–orbit coupling. HSE06 was made self-consistent on a thin k-mesh, which can widen a narrow gap by about 0.05 eV.", "Within 0.3 eV of their top, the valence bands have maxima at Γ (one valley) and at Γ (one valley, 0.20 eV lower).", "The undoped crystal's own electrons and holes change the coefficient by 10 μV/K or more up to 10¹⁸ per cm³ at 600 K and up to 10¹⁹ at 900 K, and the second set's often at heavier doping and lower temperature too. Those values hang on the gap, and on giving electrons and holes the same relaxation time.", "The undoped values hang on the gap, and the coefficient above all on the assumption that electrons and holes have the same relaxation time. At 600 K the two sets disagree even in its sign, so the bands alone don't settle it. At 300 K they hold only for a perfect crystal, since a real one's defects can outnumber so few carriers.", "A null Seebeck coefficient at one doping is where the Fermi level would lie over 0.5 eV beyond the gap, which wasn't calculated.", "The highest power factor is sought among the dopings of 10¹⁷ to 10²¹ per cm³ that give the coefficient the carriers' own sign, and leave the Fermi level within 0.5 eV of the gap. At 300 and 600 K its coefficient is under 100 μV/K in size, so the carriers' own conduction of heat would leave a poor thermoelectric.", "The remaining notes are on the crystal's structure and ground state.", "Without spin–orbit coupling, a narrow gap in r²SCAN of a compound of Sb, Te, Hg or Tl can be too wide as well as too narrow."]}, "run_times": {"this_property": ["r²SCAN+SOC single point with band energies, 6 runs (12 atoms, 75 k-points): from 15 s (bands at 5 k-points) to 46 s (bands at 60 k-points) on 16 vCPUs (AMD EPYC), summing to 2.6 min.", "Gaussian-process model of a hybrid's correction to the bands, 3 runs: 1 to 2 s each on 4 vCPUs (Intel Xeon), summing to 4 s.", "HSE06+SOC single point with band energies, 3 runs (12 atoms, 16 k-points, light settings): from 80 s (bands at 9 k-points) to 85 s (bands at 12 k-points) on 32 vCPUs (AMD EPYC), summing to 4.2 min.", "BoltzTraP2, band interpolation and Boltzmann transport (12 atoms, 18 bands, 116 irreducible k-points): 9 s on 4 vCPUs (Intel Xeon).", "BoltzTraP2, band interpolation and search for valleys (12 atoms, 18 bands, 116 irreducible k-points): 8 s on 4 vCPUs (Intel Xeon).", "Together these used 2.9 vCPU-hours."]}}